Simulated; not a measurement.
{"formula": "AgHf2TeO8", "space_group": "Cmmm", "property": "orbital make-up of the electronic states", "method": {"name": "r²SCAN, with Löwdin's projections of the states", "program": "our DFT code", "known_error": "In our tests on 61 crystals, our DFT code and VASP agreed within 0.05 eV on a centre and 1 point on a share nine times in ten, but another choice of orbitals often changes a share by 10 to 60% of itself, and typically moves a centre by 0.1 eV, or by 0.3 for an early metal's d and 0.7 for a metal's p."}, "notes": ["Our DFT code projects the states on free atoms' orbitals, made orthogonal by Löwdin's method, and our own script averages over energy, so counts and shares are approximate.", "A shell's centre is the mean energy of the middle 80% of its filled states, over all its element's atoms, and its marks are the means around their 10% and 90% points. Its count includes its share of the bonds, so a formally empty shell has one too.", "What a shell has below the lowest energy that is counted, as in the 2s bands of N, O and F, is left out, so its count can be short.", "Energies are from the valence-band top, and states are counted down to −12 eV, or −17 for Te 5s. A shell may have gaps between its marks, so its centre is a mean and needn't be a level. Weight in a distant band can pull a mark far out, and the centre too.", "The shares of the highest filled and the lowest empty state are means over any states that are degenerate with them. Those within 0.3 eV can differ, since a flatter band nearby can outweigh that state.", "The rest of the states lies in shells that aren't named, such as most elements' outer s, or in no orbital, as between the atoms. Most metals' empty p shells aren't projected on, so their neighbours' counts and shares take in part of that weight.", "These states are calculated without spin–orbit coupling, which would split Hf 5d and Te 5p.", "The remaining notes are on the crystal's structure and ground state.", "r²SCAN can choose the wrong magnetic order, or give one to a crystal that really has none."], "caution": "The crystal's structure or ground state is in some doubt; see the notes after the results.", "structure": {"cell": {"a": 6.658, "b": 6.714, "c": 6.624}, "sites": [["Ag", "2a", 0, 0, 0], ["Hf", "4l", 0, 0.5, 0.2456], ["Te", "2d", 0, 0, 0.5], ["O", "4g", 0.3137, 0, 0], ["O", "4h", 0.292, 0, 0.5], ["O", "8n", 0, 0.1966, 0.2912]], "relaxed_in": "r²SCAN", "starting_structure": "a calculated one from the Alexandria database"}, "values": {"filled_shells": {"Ag 4d": {"electrons_per_atom": 9.4, "centre_eV": -2.97, "lower_mark_eV": -5.2, "upper_mark_eV": -0.7}, "Hf 5d": {"electrons_per_atom": 1.7, "centre_eV": -4.21, "lower_mark_eV": -6.6, "upper_mark_eV": -2.1}, "Te 5s": {"electrons_per_atom": 0.7, "centre_eV": -10.41, "lower_mark_eV": -11.1, "upper_mark_eV": -9.6}, "Te 5p": {"electrons_per_atom": 1.2, "centre_eV": -6.59, "lower_mark_eV": -7.2, "upper_mark_eV": -4.5}, "O 2p": {"electrons_per_atom": 5.0, "centre_eV": -3.39, "lower_mark_eV": -6.3, "upper_mark_eV": -1.4}}, "shares_within_0.3_eV_of_the_valence_band_top_percent": {"O 2p": 53, "Ag 4d": 40, "Hf 5d": 4, "the rest": 4}, "shares_within_0.3_eV_of_the_conduction_band_bottom_percent": {"Ag 4d": 47, "O 2p": 42, "Hf 5d": 4, "the rest": 7}, "shares_of_the_highest_filled_state_percent": {"O 2p": 58, "Ag 4d": 39, "the rest": 2}, "shares_of_the_lowest_empty_state_percent": {"Ag 4d": 48, "O 2p": 36, "Hf 5d": 5, "Te 5s": 1, "the rest": 10}}, "ground_state": {"method": "r²SCAN", "program": "our DFT code", "energy_above_hull_meV_per_atom": 36, "magnetic_order": "antiferromagnetic"}, "notes_on_the_results": {"notes": ["The remaining notes are on the crystal's structure and ground state.", "Without a U, the gap in r²SCAN of a compound with moments on an open d shell can be several times too narrow."]}, "run_times": {"this_property": ["Our DFT code, r²SCAN single point with density of states (24 atoms, 96 k-points, 768-point k-mesh for the density of states, spin-polarised): 85 s on 16 vCPUs (AMD EPYC)."]}}